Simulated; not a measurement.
{"material": "amorphous B₀.₉Nb₀.₁O₁.₆ on GaN", "family": "amorphous insulators on GaN and silicon carbide", "design": {"channel": "GaN", "host": "B", "guest": "Nb", "share": 0.1, "nitrogen": 0}, "what": "one periodic stack of amorphous B₀.₉Nb₀.₁O₁.₆ and GaN(0001), with two interfaces", "formula": "Ga120Nb5B45H18N120O89", "method": "Quenched from the melt with the learned potential PET-MAD, and partly relaxed in r²SCAN with the channel's inner planes held. The barriers use this stack's line-up, HSE06 edges for the channel, and dielectric-dependent PBE0 edges for the vibrating glass. The channel is two mirrored halves, whose backs are capped with hydrogen and face each other across a gap.", "check_against_measurements": {"summary": "Barriers for holes were compared with 18 photoemission values from three groups, mostly of simple oxides on GaN. A change of insulator within one group's values was 0.63 eV off, against 1.03 eV for predicting no change, but among the metal oxides alone it was hardly better than predicting no change. Barriers for electrons failed the same check (1.6 eV off, no better than no change), and oxynitrides, the interface's own dipole and the other properties are unchecked.", "properties": {"barrier for holes": {"bar": "missed, with an error in a change of 0.63 eV, where 0.5 was allowed and predicting no change gives 1.03", "least_change_taken_as_resolved": "0.65 eV"}}, "failed": {"barrier for electrons": "an error in a change of 1.63 eV, against a bar of 0.50 and 1.60 for predicting no change"}}, "known_limit": "Against 12 measured cases on GaN and SiC, ten of this method's conduction edges were within about 0.8 eV, as often high as low. MgO's was about 3 eV too low, and that of an oxide of Al and Ti 1.5 eV too high. So a change in the barrier for electrons between insulators was no better than predicting none.", "caveats": ["By our own rule, a cell is partly crystallised if its cations' strongest Bragg peak is over half a perfect crystal's. Glassy ones have 0.15 to 0.4 of it, and some lie between.", "The hybrid's gaps of these glasses can miss those of real films by about 2 eV either way. Silica's is 9.9 eV against a measured 8.9 (Afanas'ev and Stesmans, 2000), and MgO's barriers on GaN are 2.3 eV for holes and 0.1 for electrons, against a measured 1.2 and 2.8 (Supardan and colleagues, 2019)."], "quench_ps": 13.8, "partly_crystallised": false, "strongest_bragg_peak_of_the_cations": 0.154, "barriers_ev": {"electrons": 2.478, "holes": 2.331}, "r2scan_gap_at_one_k_point_ev": 2.399, "largest_force_left_ev_angstrom": 0.466, "structure_from_learned_potential": {"lattice_angstrom": [[9.567, 5.524, 0.0], [-9.567, 5.524, 0.0], [0.0, 0.0, 49.809]], "sites_fractional": [["Ga", 0.9945, 0.4973, 0.5639], ["Ga", 0.1755, 0.8334, 0.5644], ["Ga", 0.0057, 0.0061, 0.5647], ["Ga", 0.1664, 0.3378, 0.5631], ["Ga", 0.3315, 0.6602, 0.5629], ["Ga", 0.3293, 0.1667, 0.5642], ["Ga", 0.5079, 0.5003, 0.5635], ["Ga", 0.6632, 0.8291, 0.5634], ["Ga", 0.5108, 0.0032, 0.5608], ["Ga", 0.6644, 0.3303, 0.5628], ["Ga", 0.8302, 0.6632, 0.5606], ["Ga", 0.8163, 0.1537, 0.5619], ["N", 0.1657, 0.6607, 0.5508], ["N", 0.3393, 0.0028, 0.5512], ["N", 0.1664, 0.1718, 0.5496], ["N", 0.3405, 0.4997, 0.5502], ["N", 0.4956, 0.8286, 0.5501], ["N", 0.4978, 0.3295, 0.5506], ["N", 0.6686, 0.6677, 0.5492], ["N", 0.8324, 0.995, 0.5514], ["N", 0.6664, 0.1711, 0.5472], ["N", 0.83, 0.4968, 0.5492], ["N", 0.0046, 0.8341, 0.5526], ["N", 0.9897, 0.326, 0.5522], ["Ga", 0.1667, 0.6658, 0.5115], ["Ga", 0.3343, 0.0011, 0.5116], ["Ga", 0.167, 0.1678, 0.5111], ["Ga", 0.3349, 0.4999, 0.5112], ["Ga", 0.4991, 0.8321, 0.511], ["Ga", 0.4995, 0.3324, 0.5115], ["Ga", 0.6663, 0.6664, 0.5106], ["Ga", 0.8336, 0.999, 0.5116], ["Ga", 0.6669, 0.1679, 0.5095], ["Ga", 0.8326, 0.4987, 0.5107], ["Ga", 0.0013, 0.8342, 0.5119], ["Ga", 0.9985, 0.3325, 0.5118], ["N", 0.0, 0.5, 0.4983], ["N", 0.1667, 0.8333, 0.4983], ["N", 0.0, 0.0, 0.4983], ["N", 0.1667, 0.3333, 0.4983], ["N", 0.3333, 0.6667, 0.4983], ["N", 0.3333, 0.1667, 0.4983], ["N", 0.5, 0.5, 0.4983], ["N", 0.6667, 0.8333, 0.4983], ["N", 0.5, 0.0, 0.4983], ["N", 0.6667, 0.3333, 0.4983], ["N", 0.8333, 0.6667, 0.4983], ["N", 0.8333, 0.1667, 0.4983], ["Ga", 0.0, 0.5, 0.459], ["Ga", 0.1667, 0.8333, 0.459], ["Ga", 0.0, 0.0, 0.459], ["Ga", 0.1667, 0.3333, 0.459], ["Ga", 0.3333, 0.6667, 0.459], ["Ga", 0.3333, 0.1667, 0.459], ["Ga", 0.5, 0.5, 0.459], ["Ga", 0.6667, 0.8333, 0.459], ["Ga", 0.5, 0.0, 0.459], ["Ga", 0.6667, 0.3333, 0.459], ["Ga", 0.8333, 0.6667, 0.459], ["Ga", 0.8333, 0.1667, 0.459], ["N", 0.1667, 0.6667, 0.4462], ["N", 0.3333, 1.0, 0.4462], ["N", 0.1667, 0.1667, 0.4462], ["N", 0.3333, 0.5, 0.4462], ["N", 0.5, 0.8333, 0.4462], ["N", 0.5, 0.3333, 0.4462], ["N", 0.6667, 0.6667, 0.4462], ["N", 0.8333, 1.0, 0.4462], ["N", 0.6667, 0.1667, 0.4462], ["N", 0.8333, 0.5, 0.4462], ["N", 0.0, 0.8333, 0.4462], ["N", 1.0, 0.3333, 0.4462], ["Ga", 0.1667, 0.6667, 0.4069], ["Ga", 0.3333, 1.0, 0.4069], ["Ga", 0.1667, 0.1667, 0.4069], ["Ga", 0.3333, 0.5, 0.4069], ["Ga", 0.5, 0.8333, 0.4069], ["Ga", 0.5, 0.3333, 0.4069], ["Ga", 0.6667, 0.6667, 0.4069], ["Ga", 0.8333, 1.0, 0.4069], ["Ga", 0.6667, 0.1667, 0.4069], ["Ga", 0.8333, 0.5, 0.4069], ["Ga", 0.0, 0.8333, 0.4069], ["Ga", 1.0, 0.3333, 0.4069], ["N", 0.0, 0.5, 0.394], ["N", 0.1667, 0.8333, 0.394], ["N", 0.0, 0.0, 0.394], ["N", 0.1667, 0.3333, 0.394], ["N", 0.3333, 0.6667, 0.394], ["N", 0.3333, 0.1667, 0.394], ["N", 0.5, 0.5, 0.394], ["N", 0.6667, 0.8333, 0.394], ["N", 0.5, 0.0, 0.394], ["N", 0.6667, 0.3333, 0.394], ["N", 0.8333, 0.6667, 0.394], ["N", 0.8333, 0.1667, 0.394], ["Ga", 0.0, 0.5, 0.3547], ["Ga", 0.1667, 0.8333, 0.3547], ["Ga", 0.0, 0.0, 0.3547], ["Ga", 0.1667, 0.3333, 0.3547], ["Ga", 0.3333, 0.6667, 0.3547], ["Ga", 0.3333, 0.1667, 0.3547], ["Ga", 0.5, 0.5, 0.3547], ["Ga", 0.6667, 0.8333, 0.3547], ["Ga", 0.5, 0.0, 0.3547], ["Ga", 0.6667, 0.3333, 0.3547], ["Ga", 0.8333, 0.6667, 0.3547], ["Ga", 0.8333, 0.1667, 0.3547], ["N", 0.1667, 0.6667, 0.3419], ["N", 0.3333, 1.0, 0.3419], ["N", 0.1667, 0.1667, 0.3419], ["N", 0.3333, 0.5, 0.3419], ["N", 0.5, 0.8333, 0.3419], ["N", 0.5, 0.3333, 0.3419], ["N", 0.6667, 0.6667, 0.3419], ["N", 0.8333, 1.0, 0.3419], ["N", 0.6667, 0.1667, 0.3419], ["N", 0.8333, 0.5, 0.3419], ["N", 0.0, 0.8333, 0.3419], ["N", 1.0, 0.3333, 0.3419], ["H", 0.3333, 1.0, 0.3214], ["H", 0.1667, 0.1667, 0.3214], ["H", 0.3333, 0.5, 0.3214], ["H", 0.5, 0.8333, 0.3214], ["H", 0.6667, 0.6667, 0.3214], ["H", 0.6667, 0.1667, 0.3214], ["H", 0.8333, 0.5, 0.3214], ["H", 0.0, 0.8333, 0.3214], ["H", 1.0, 0.3333, 0.3214], ["Ga", 0.9901, 0.4961, 0.9998], ["Ga", 0.1628, 0.834, 0.9997], ["Ga", 0.0003, 0.9934, 0.9979], ["Ga", 0.1646, 0.3323, 0.0011], ["Ga", 0.3338, 0.6674, 0.0007], ["Ga", 0.3398, 0.1685, 0.9994], ["Ga", 0.498, 0.5025, 0.0011], ["Ga", 0.6674, 0.8345, 0.0015], ["Ga", 0.4931, 0.991, 0.0004], ["Ga", 0.6638, 0.3333, 0.004], ["Ga", 0.8287, 0.6637, 0.0018], ["Ga", 0.8329, 0.1635, 0.9982], ["N", 0.1625, 0.6638, 0.0113], ["N", 0.3312, 0.9992, 0.0131], ["N", 0.1679, 0.1645, 0.011], ["N", 0.3303, 0.4999, 0.0136], ["N", 0.5003, 0.8304, 0.0142], ["N", 0.4985, 0.337, 0.014], ["N", 0.664, 0.667, 0.0141], ["N", 0.8371, 0.0007, 0.0121], ["N", 0.6637, 0.1615, 0.0119], ["N", 0.8295, 0.4995, 0.0148], ["N", 0.9951, 0.8285, 0.0137], ["N", 0.9966, 0.3317, 0.0123], ["Ga", 0.166, 0.6664, 0.0514], ["Ga", 0.333, 0.9999, 0.052], ["Ga", 0.1667, 0.1656, 0.0512], ["Ga", 0.3333, 0.5004, 0.0524], ["Ga", 0.5002, 0.8328, 0.0527], ["Ga", 0.4991, 0.3339, 0.0528], ["Ga", 0.6664, 0.6667, 0.0527], ["Ga", 0.8348, 0.0005, 0.0515], ["Ga", 0.6666, 0.1648, 0.0518], ["Ga", 0.8336, 0.5008, 0.0532], ["Ga", 0.9996, 0.8332, 0.0522], ["Ga", 0.9992, 0.3331, 0.0517], ["N", 0.0, 0.5, 0.065], ["N", 0.1667, 0.8333, 0.065], ["N", 0.0, 0.0, 0.065], ["N", 0.1667, 0.3333, 0.065], ["N", 0.3333, 0.6667, 0.065], ["N", 0.3333, 0.1667, 0.065], ["N", 0.5, 0.5, 0.065], ["N", 0.6667, 0.8333, 0.065], ["N", 0.5, 0.0, 0.065], ["N", 0.6667, 0.3333, 0.065], ["N", 0.8333, 0.6667, 0.065], ["N", 0.8333, 0.1667, 0.065], ["Ga", 0.0, 0.5, 0.1043], ["Ga", 0.1667, 0.8333, 0.1043], ["Ga", 0.0, 0.0, 0.1043], ["Ga", 0.1667, 0.3333, 0.1043], ["Ga", 0.3333, 0.6667, 0.1043], ["Ga", 0.3333, 0.1667, 0.1043], ["Ga", 0.5, 0.5, 0.1043], ["Ga", 0.6667, 0.8333, 0.1043], ["Ga", 0.5, 0.0, 0.1043], ["Ga", 0.6667, 0.3333, 0.1043], ["Ga", 0.8333, 0.6667, 0.1043], ["Ga", 0.8333, 0.1667, 0.1043], ["N", 0.1667, 0.6667, 0.1171], ["N", 0.3333, 1.0, 0.1171], ["N", 0.1667, 0.1667, 0.1171], ["N", 0.3333, 0.5, 0.1171], ["N", 0.5, 0.8333, 0.1171], ["N", 0.5, 0.3333, 0.1171], ["N", 0.6667, 0.6667, 0.1171], ["N", 0.8333, 1.0, 0.1171], ["N", 0.6667, 0.1667, 0.1171], ["N", 0.8333, 0.5, 0.1171], ["N", 0.0, 0.8333, 0.1171], ["N", 1.0, 0.3333, 0.1171], ["Ga", 0.1667, 0.6667, 0.1564], ["Ga", 0.3333, 1.0, 0.1564], ["Ga", 0.1667, 0.1667, 0.1564], ["Ga", 0.3333, 0.5, 0.1564], ["Ga", 0.5, 0.8333, 0.1564], ["Ga", 0.5, 0.3333, 0.1564], ["Ga", 0.6667, 0.6667, 0.1564], ["Ga", 0.8333, 1.0, 0.1564], ["Ga", 0.6667, 0.1667, 0.1564], ["Ga", 0.8333, 0.5, 0.1564], ["Ga", 0.0, 0.8333, 0.1564], ["Ga", 1.0, 0.3333, 0.1564], ["N", 0.0, 0.5, 0.1693], ["N", 0.1667, 0.8333, 0.1693], ["N", 0.0, 0.0, 0.1693], ["N", 0.1667, 0.3333, 0.1693], ["N", 0.3333, 0.6667, 0.1693], ["N", 0.3333, 0.1667, 0.1693], ["N", 0.5, 0.5, 0.1693], ["N", 0.6667, 0.8333, 0.1693], ["N", 0.5, 0.0, 0.1693], ["N", 0.6667, 0.3333, 0.1693], ["N", 0.8333, 0.6667, 0.1693], ["N", 0.8333, 0.1667, 0.1693], ["Ga", 0.0, 0.5, 0.2086], ["Ga", 0.1667, 0.8333, 0.2086], ["Ga", 0.0, 0.0, 0.2086], ["Ga", 0.1667, 0.3333, 0.2086], ["Ga", 0.3333, 0.6667, 0.2086], ["Ga", 0.3333, 0.1667, 0.2086], ["Ga", 0.5, 0.5, 0.2086], ["Ga", 0.6667, 0.8333, 0.2086], ["Ga", 0.5, 0.0, 0.2086], ["Ga", 0.6667, 0.3333, 0.2086], ["Ga", 0.8333, 0.6667, 0.2086], ["Ga", 0.8333, 0.1667, 0.2086], ["N", 0.1667, 0.6667, 0.2214], ["N", 0.3333, 1.0, 0.2214], ["N", 0.1667, 0.1667, 0.2214], ["N", 0.3333, 0.5, 0.2214], ["N", 0.5, 0.8333, 0.2214], ["N", 0.5, 0.3333, 0.2214], ["N", 0.6667, 0.6667, 0.2214], ["N", 0.8333, 1.0, 0.2214], ["N", 0.6667, 0.1667, 0.2214], ["N", 0.8333, 0.5, 0.2214], ["N", 0.0, 0.8333, 0.2214], ["N", 1.0, 0.3333, 0.2214], ["H", 0.3333, 1.0, 0.2419], ["H", 0.1667, 0.1667, 0.2419], ["H", 0.3333, 0.5, 0.2419], ["H", 0.5, 0.8333, 0.2419], ["H", 0.6667, 0.6667, 0.2419], ["H", 0.6667, 0.1667, 0.2419], ["H", 0.8333, 0.5, 0.2419], ["H", 0.0, 0.8333, 0.2419], ["H", 1.0, 0.3333, 0.2419], ["O", 0.649, 0.9132, 0.6889], ["B", 0.9342, 0.7731, 0.9088], ["O", 0.2123, 0.7552, 0.6436], ["O", 0.943, 0.6925, 0.8889], ["O", 0.5198, 0.6071, 0.9163], ["B", 0.7999, 0.3954, 0.9525], ["B", 0.2615, 0.9708, 0.6785], ["O", 0.9736, 0.5354, 0.599], ["B", 0.3745, 0.2147, 0.6695], ["O", 0.5229, 0.5693, 0.8481], ["O", 0.6615, 0.3333, 0.9656], ["B", 0.9458, 0.4327, 0.8775], ["Nb", 0.0761, 0.8269, 0.7866], ["B", 0.9332, 0.625, 0.6073], ["O", 0.5459, 0.4546, 0.8852], ["O", 0.0088, 0.9604, 0.9622], ["O", 0.528, 0.8541, 0.7884], ["B", 0.6664, 0.5331, 0.6124], ["B", 0.6091, 0.5443, 0.8636], ["B", 0.9322, 0.526, 0.6879], ["O", 0.1957, 0.3718, 0.9645], ["B", 0.2867, 0.5098, 0.6118], ["B", 0.2875, 0.3402, 0.6424], ["O", 0.1739, 0.7879, 0.8233], ["O", 0.6756, 0.8285, 0.9637], ["O", 0.7184, 0.8344, 0.7703], ["O", 0.7108, 0.1169, 0.9235], ["O", 0.6894, 0.7138, 0.6868], ["O", 0.3234, 0.4757, 0.6352], ["O", 0.611, 0.7061, 0.8076], ["O", 0.4692, 0.9521, 0.8839], ["B", 0.3064, 0.9844, 0.7623], ["O", 0.6111, 0.3421, 0.7357], ["O", 0.9096, 0.4529, 0.711], ["O", 0.3036, 0.7183, 0.8855], ["O", 0.0826, 0.5336, 0.8786], ["O", 0.2871, 0.1583, 0.5996], ["O", 0.9308, 0.7671, 0.7566], ["O", 0.8222, 0.5267, 0.6754], ["B", 0.6026, 0.0117, 0.6152], ["B", 0.6773, 0.2179, 0.9234], ["B", 0.5374, 0.0571, 0.7418], ["B", 0.4734, 0.4748, 0.9046], ["O", 0.9184, 0.7954, 0.8055], ["O", 0.5474, 0.2741, 0.8093], ["O", 0.3898, 0.9821, 0.6819], ["O", 0.6781, 0.5143, 0.639], ["B", 0.9423, 0.458, 0.7375], ["O", 0.1458, 0.8415, 0.6808], ["O", 0.443, 0.9124, 0.8363], ["B", 0.2086, 0.9079, 0.8367], ["B", 0.5099, 0.1112, 0.6816], ["O", 0.1449, 0.8425, 0.9639], ["O", 0.0938, 0.2627, 0.8802], ["B", 0.0671, 0.8885, 0.9508], ["O", 0.2371, 0.6205, 0.784], ["O", 0.6543, 0.0346, 0.5891], ["O", 0.5478, 0.4929, 0.5991], ["O", 0.2122, 0.5287, 0.9166], ["B", 0.4216, 0.8209, 0.9511], ["O", 0.1755, 0.2262, 0.6317], ["O", 0.7865, 0.3573, 0.9262], ["O", 0.3713, 0.3301, 0.6612], ["B", 0.1651, 0.1437, 0.61], ["O", 0.5431, 0.1927, 0.9275], ["O", 0.359, 0.6837, 0.9627], ["B", 0.6082, 0.9935, 0.7025], ["B", 0.6168, 0.8045, 0.7884], ["O", 0.7811, 0.6376, 0.9651], ["O", 0.3702, 0.652, 0.6023], ["O", 0.0486, 0.855, 0.9235], ["O", 0.9003, 0.2962, 0.8834], ["B", 0.1398, 0.0804, 0.8384], ["O", 0.4951, 0.5312, 0.964], ["O", 0.7598, 0.3521, 0.6429], ["B", 0.1107, 0.1853, 0.862], ["O", 0.656, 0.1678, 0.7515], ["O", 0.8017, 0.6122, 0.5987], ["O", 0.0187, 0.7437, 0.6207], ["O", 0.7472, 0.6046, 0.8594], ["O", 0.0441, 0.6473, 0.7797], ["O", 0.4061, 0.1948, 0.9646], ["O", 0.9496, 0.1794, 0.9186], ["B", 0.5747, 0.6038, 0.6999], ["O", 0.063, 0.5986, 0.6771], ["O", 0.8339, 0.3987, 0.7553], ["Nb", 0.773, 0.6952, 0.7768], ["B", 0.199, 0.5921, 0.8939], ["B", 0.5096, 0.6415, 0.8277], ["B", 0.1204, 0.5892, 0.77], ["B", 0.9778, 0.2431, 0.8944], ["O", 0.5552, 0.4787, 0.7079], ["O", 0.6282, 0.1164, 0.6908], ["O", 0.8552, 0.16, 0.9621], ["O", 0.2131, 0.2241, 0.8418], ["O", 0.0341, 0.058, 0.5998], ["O", 0.2837, 0.9538, 0.8597], ["O", 0.8056, 0.7595, 0.9154], ["B", 0.1612, 0.7791, 0.6206], ["B", 0.5083, 0.7675, 0.6094], ["O", 0.4104, 0.0498, 0.7444], ["O", 0.0771, 0.5147, 0.7468], ["O", 0.7228, 0.5259, 0.7995], ["O", 0.6611, 0.2983, 0.5988], ["O", 0.5504, 0.9578, 0.7275], ["B", 0.1386, 0.7301, 0.6673], ["B", 0.8391, 0.1515, 0.9354], ["O", 0.6527, 0.5648, 0.7504], ["O", 0.0333, 0.0399, 0.8573], ["O", 0.8499, 0.468, 0.8688], ["O", 0.1678, 0.9933, 0.8233], ["B", 0.6334, 0.3966, 0.8043], ["B", 0.6832, 0.2594, 0.623], ["B", 0.6087, 0.4625, 0.7314], ["O", 0.462, 0.9376, 0.9653], ["O", 0.3068, 0.8942, 0.7815], ["B", 0.613, 0.7795, 0.6931], ["O", 0.2387, 0.8347, 0.5985], ["O", 0.9204, 0.4665, 0.9652], ["O", 0.1844, 0.9878, 0.763], ["B", 0.6989, 0.3053, 0.7477], ["O", 0.3943, 0.6537, 0.8261], ["O", 0.4434, 0.8246, 0.9242], ["B", 0.8476, 0.5889, 0.8726], ["B", 0.7521, 0.4638, 0.6525], ["Nb", 0.3544, 0.7801, 0.8072], ["O", 0.6198, 0.771, 0.5985], ["Nb", 0.322, 0.492, 0.9408], ["B", 0.4022, 0.9408, 0.86], ["O", 0.3544, 0.3742, 0.9168], ["B", 0.5253, 0.2353, 0.9519], ["Nb", 0.6779, 0.6904, 0.9443], ["O", 0.4941, 0.6674, 0.7048], ["O", 0.2535, 0.0879, 0.6731], ["B", 0.407, 0.8331, 0.8988], ["O", 0.5029, 0.2269, 0.6743], ["O", 0.6272, 0.1204, 0.631], ["O", 0.1802, 0.4242, 0.5958], ["O", 0.5133, 0.8763, 0.6233]]}, "structure_after_r2scan": {"lattice_angstrom": [[9.567, 5.524, 0.0], [-9.567, 5.524, 0.0], [0.0, 0.0, 49.809]], "sites_fractional": [["Ga", 0.9957, 0.4991, 0.5642], ["Ga", 0.1758, 0.8345, 0.5643], ["Ga", 0.0068, 0.0076, 0.5649], ["Ga", 0.1667, 0.3394, 0.563], ["Ga", 0.3321, 0.6611, 0.5626], ["Ga", 0.33, 0.1679, 0.5641], ["Ga", 0.5086, 0.5001, 0.5641], ["Ga", 0.6631, 0.8293, 0.5636], ["Ga", 0.5108, 0.0041, 0.5608], ["Ga", 0.6658, 0.3308, 0.5629], ["Ga", 0.8303, 0.6634, 0.5607], ["Ga", 0.8167, 0.1547, 0.5621], ["N", 0.1667, 0.6624, 0.5507], ["N", 0.3395, 0.0038, 0.5511], ["N", 0.167, 0.1732, 0.5495], ["N", 0.3417, 0.5008, 0.5502], ["N", 0.4964, 0.8298, 0.55], ["N", 0.4993, 0.3305, 0.5507], ["N", 0.6686, 0.6678, 0.5494], ["N", 0.8327, 0.9957, 0.5516], ["N", 0.667, 0.1716, 0.5472], ["N", 0.8307, 0.4975, 0.5493], ["N", 0.0043, 0.8348, 0.5526], ["N", 0.9901, 0.3275, 0.5522], ["Ga", 0.1667, 0.6661, 0.5115], ["Ga", 0.3344, 0.0014, 0.5116], ["Ga", 0.1671, 0.168, 0.5112], ["Ga", 0.3353, 0.5, 0.5113], ["Ga", 0.4992, 0.8324, 0.5109], ["Ga", 0.4997, 0.3327, 0.5117], ["Ga", 0.6662, 0.6663, 0.5108], ["Ga", 0.8337, 0.9991, 0.5117], ["Ga", 0.6669, 0.1682, 0.5095], ["Ga", 0.8327, 0.4987, 0.5108], ["Ga", 0.0012, 0.8342, 0.512], ["Ga", 0.9984, 0.3326, 0.5119], ["N", 0.0, 0.5, 0.4983], ["N", 0.1667, 0.8333, 0.4983], ["N", 0.0, 0.0, 0.4983], ["N", 0.1667, 0.3333, 0.4983], ["N", 0.3333, 0.6667, 0.4983], ["N", 0.3333, 0.1667, 0.4983], ["N", 0.5, 0.5, 0.4983], ["N", 0.6667, 0.8333, 0.4983], ["N", 0.5, 0.0, 0.4983], ["N", 0.6667, 0.3333, 0.4983], ["N", 0.8333, 0.6667, 0.4983], ["N", 0.8333, 0.1667, 0.4983], ["Ga", 0.0, 0.5, 0.459], ["Ga", 0.1667, 0.8333, 0.459], ["Ga", 0.0, 0.0, 0.459], ["Ga", 0.1667, 0.3333, 0.459], ["Ga", 0.3333, 0.6667, 0.459], ["Ga", 0.3333, 0.1667, 0.459], ["Ga", 0.5, 0.5, 0.459], ["Ga", 0.6667, 0.8333, 0.459], ["Ga", 0.5, 0.0, 0.459], ["Ga", 0.6667, 0.3333, 0.459], ["Ga", 0.8333, 0.6667, 0.459], ["Ga", 0.8333, 0.1667, 0.459], ["N", 0.1667, 0.6667, 0.4462], ["N", 0.3333, 1.0, 0.4462], ["N", 0.1667, 0.1667, 0.4462], ["N", 0.3333, 0.5, 0.4462], ["N", 0.5, 0.8333, 0.4462], ["N", 0.5, 0.3333, 0.4462], ["N", 0.6667, 0.6667, 0.4462], ["N", 0.8333, 1.0, 0.4462], ["N", 0.6667, 0.1667, 0.4462], ["N", 0.8333, 0.5, 0.4462], ["N", 0.0, 0.8333, 0.4462], ["N", 1.0, 0.3333, 0.4462], ["Ga", 0.1667, 0.6667, 0.4069], ["Ga", 0.3333, 1.0, 0.4069], ["Ga", 0.1667, 0.1667, 0.4069], ["Ga", 0.3333, 0.5, 0.4069], ["Ga", 0.5, 0.8333, 0.4069], ["Ga", 0.5, 0.3333, 0.4069], ["Ga", 0.6667, 0.6667, 0.4069], ["Ga", 0.8333, 1.0, 0.4069], ["Ga", 0.6667, 0.1667, 0.4069], ["Ga", 0.8333, 0.5, 0.4069], ["Ga", 0.0, 0.8333, 0.4069], ["Ga", 1.0, 0.3333, 0.4069], ["N", 0.0, 0.5, 0.394], ["N", 0.1667, 0.8333, 0.394], ["N", 0.0, 0.0, 0.394], ["N", 0.1667, 0.3333, 0.394], ["N", 0.3333, 0.6667, 0.394], ["N", 0.3333, 0.1667, 0.394], ["N", 0.5, 0.5, 0.394], ["N", 0.6667, 0.8333, 0.394], ["N", 0.5, 0.0, 0.394], ["N", 0.6667, 0.3333, 0.394], ["N", 0.8333, 0.6667, 0.394], ["N", 0.8333, 0.1667, 0.394], ["Ga", 0.0, 0.5, 0.3547], ["Ga", 0.1667, 0.8333, 0.3547], ["Ga", 0.0, 0.0, 0.3547], ["Ga", 0.1667, 0.3333, 0.3547], ["Ga", 0.3333, 0.6667, 0.3547], ["Ga", 0.3333, 0.1667, 0.3547], ["Ga", 0.5, 0.5, 0.3547], ["Ga", 0.6667, 0.8333, 0.3547], ["Ga", 0.5, 0.0, 0.3547], ["Ga", 0.6667, 0.3333, 0.3547], ["Ga", 0.8333, 0.6667, 0.3547], ["Ga", 0.8333, 0.1667, 0.3547], ["N", 0.1667, 0.6667, 0.3419], ["N", 0.3333, 1.0, 0.3419], ["N", 0.1667, 0.1667, 0.3419], ["N", 0.3333, 0.5, 0.3419], ["N", 0.5, 0.8333, 0.3419], ["N", 0.5, 0.3333, 0.3419], ["N", 0.6667, 0.6667, 0.3419], ["N", 0.8333, 1.0, 0.3419], ["N", 0.6667, 0.1667, 0.3419], ["N", 0.8333, 0.5, 0.3419], ["N", 0.0, 0.8333, 0.3419], ["N", 1.0, 0.3333, 0.3419], ["H", 0.3333, 1.0, 0.3214], ["H", 0.1667, 0.1667, 0.3214], ["H", 0.3333, 0.5, 0.3214], ["H", 0.5, 0.8333, 0.3214], ["H", 0.6667, 0.6667, 0.3214], ["H", 0.6667, 0.1667, 0.3214], ["H", 0.8333, 0.5, 0.3214], ["H", 0.0, 0.8333, 0.3214], ["H", 1.0, 0.3333, 0.3214], ["Ga", 0.9913, 0.4976, 0.9998], ["Ga", 0.1638, 0.8356, 0.9992], ["Ga", 0.0028, 0.9966, 0.9981], ["Ga", 0.1661, 0.3345, 0.001], ["Ga", 0.3356, 0.6694, 0.0005], ["Ga", 0.3412, 0.1699, 0.9994], ["Ga", 0.4996, 0.5043, 0.0011], ["Ga", 0.669, 0.8359, 0.0015], ["Ga", 0.4944, 0.9923, 0.0], ["Ga", 0.6649, 0.334, 0.004], ["Ga", 0.8293, 0.6646, 0.0015], ["Ga", 0.8347, 0.1653, 0.998], ["N", 0.1641, 0.6655, 0.0111], ["N", 0.3327, 0.0004, 0.0129], ["N", 0.1703, 0.1674, 0.0112], ["N", 0.3322, 0.5021, 0.0136], ["N", 0.5017, 0.832, 0.0141], ["N", 0.5001, 0.3386, 0.014], ["N", 0.6654, 0.6684, 0.014], ["N", 0.8386, 0.0024, 0.0121], ["N", 0.6651, 0.1625, 0.0118], ["N", 0.8303, 0.5007, 0.0148], ["N", 0.9961, 0.8297, 0.0135], ["N", 0.9982, 0.3335, 0.0123], ["Ga", 0.1661, 0.6668, 0.0513], ["Ga", 0.3331, 0.0, 0.0519], ["Ga", 0.1671, 0.1662, 0.0513], ["Ga", 0.3334, 0.5006, 0.0524], ["Ga", 0.5004, 0.8331, 0.0526], ["Ga", 0.4991, 0.3341, 0.0528], ["Ga", 0.6666, 0.6669, 0.0526], ["Ga", 0.8349, 0.0007, 0.0515], ["Ga", 0.6666, 0.1647, 0.0517], ["Ga", 0.8337, 0.5011, 0.0531], ["Ga", 0.9995, 0.8331, 0.0521], ["Ga", 0.9994, 0.3333, 0.0517], ["N", 0.0, 0.5, 0.065], ["N", 0.1667, 0.8333, 0.065], ["N", 0.0, 0.0, 0.065], ["N", 0.1667, 0.3333, 0.065], ["N", 0.3333, 0.6667, 0.065], ["N", 0.3333, 0.1667, 0.065], ["N", 0.5, 0.5, 0.065], ["N", 0.6667, 0.8333, 0.065], ["N", 0.5, 0.0, 0.065], ["N", 0.6667, 0.3333, 0.065], ["N", 0.8333, 0.6667, 0.065], ["N", 0.8333, 0.1667, 0.065], ["Ga", 0.0, 0.5, 0.1043], ["Ga", 0.1667, 0.8333, 0.1043], ["Ga", 0.0, 0.0, 0.1043], ["Ga", 0.1667, 0.3333, 0.1043], ["Ga", 0.3333, 0.6667, 0.1043], ["Ga", 0.3333, 0.1667, 0.1043], ["Ga", 0.5, 0.5, 0.1043], ["Ga", 0.6667, 0.8333, 0.1043], ["Ga", 0.5, 0.0, 0.1043], ["Ga", 0.6667, 0.3333, 0.1043], ["Ga", 0.8333, 0.6667, 0.1043], ["Ga", 0.8333, 0.1667, 0.1043], ["N", 0.1667, 0.6667, 0.1171], ["N", 0.3333, 1.0, 0.1171], ["N", 0.1667, 0.1667, 0.1171], ["N", 0.3333, 0.5, 0.1171], ["N", 0.5, 0.8333, 0.1171], ["N", 0.5, 0.3333, 0.1171], ["N", 0.6667, 0.6667, 0.1171], ["N", 0.8333, 1.0, 0.1171], ["N", 0.6667, 0.1667, 0.1171], ["N", 0.8333, 0.5, 0.1171], ["N", 0.0, 0.8333, 0.1171], ["N", 1.0, 0.3333, 0.1171], ["Ga", 0.1667, 0.6667, 0.1564], ["Ga", 0.3333, 1.0, 0.1564], ["Ga", 0.1667, 0.1667, 0.1564], ["Ga", 0.3333, 0.5, 0.1564], ["Ga", 0.5, 0.8333, 0.1564], ["Ga", 0.5, 0.3333, 0.1564], ["Ga", 0.6667, 0.6667, 0.1564], ["Ga", 0.8333, 1.0, 0.1564], ["Ga", 0.6667, 0.1667, 0.1564], ["Ga", 0.8333, 0.5, 0.1564], ["Ga", 0.0, 0.8333, 0.1564], ["Ga", 1.0, 0.3333, 0.1564], ["N", 0.0, 0.5, 0.1693], ["N", 0.1667, 0.8333, 0.1693], ["N", 0.0, 0.0, 0.1693], ["N", 0.1667, 0.3333, 0.1693], ["N", 0.3333, 0.6667, 0.1693], ["N", 0.3333, 0.1667, 0.1693], ["N", 0.5, 0.5, 0.1693], ["N", 0.6667, 0.8333, 0.1693], ["N", 0.5, 0.0, 0.1693], ["N", 0.6667, 0.3333, 0.1693], ["N", 0.8333, 0.6667, 0.1693], ["N", 0.8333, 0.1667, 0.1693], ["Ga", 0.0, 0.5, 0.2086], ["Ga", 0.1667, 0.8333, 0.2086], ["Ga", 0.0, 0.0, 0.2086], ["Ga", 0.1667, 0.3333, 0.2086], ["Ga", 0.3333, 0.6667, 0.2086], ["Ga", 0.3333, 0.1667, 0.2086], ["Ga", 0.5, 0.5, 0.2086], ["Ga", 0.6667, 0.8333, 0.2086], ["Ga", 0.5, 0.0, 0.2086], ["Ga", 0.6667, 0.3333, 0.2086], ["Ga", 0.8333, 0.6667, 0.2086], ["Ga", 0.8333, 0.1667, 0.2086], ["N", 0.1667, 0.6667, 0.2214], ["N", 0.3333, 1.0, 0.2214], ["N", 0.1667, 0.1667, 0.2214], ["N", 0.3333, 0.5, 0.2214], ["N", 0.5, 0.8333, 0.2214], ["N", 0.5, 0.3333, 0.2214], ["N", 0.6667, 0.6667, 0.2214], ["N", 0.8333, 1.0, 0.2214], ["N", 0.6667, 0.1667, 0.2214], ["N", 0.8333, 0.5, 0.2214], ["N", 0.0, 0.8333, 0.2214], ["N", 1.0, 0.3333, 0.2214], ["H", 0.3333, 1.0, 0.2419], ["H", 0.1667, 0.1667, 0.2419], ["H", 0.3333, 0.5, 0.2419], ["H", 0.5, 0.8333, 0.2419], ["H", 0.6667, 0.6667, 0.2419], ["H", 0.6667, 0.1667, 0.2419], ["H", 0.8333, 0.5, 0.2419], ["H", 0.0, 0.8333, 0.2419], ["H", 1.0, 0.3333, 0.2419], ["O", 0.6228, 0.8936, 0.6903], ["B", 0.9511, 0.8051, 0.9084], ["O", 0.2147, 0.8043, 0.6457], ["O", 0.955, 0.7328, 0.8864], ["O", 0.5362, 0.6013, 0.9152], ["B", 0.8017, 0.4073, 0.9526], ["B", 0.245, 0.9872, 0.6837], ["O", 0.9798, 0.5454, 0.5989], ["B", 0.3716, 0.2256, 0.6715], ["O", 0.5301, 0.5163, 0.8379], ["O", 0.6631, 0.3363, 0.9659], ["B", 0.9503, 0.4646, 0.8802], ["Nb", 0.085, 0.8106, 0.7963], ["B", 0.9344, 0.6305, 0.6073], ["O", 0.5257, 0.4377, 0.8817], ["O", 0.0199, 0.9732, 0.9624], ["O", 0.5578, 0.8425, 0.7859], ["B", 0.6679, 0.5353, 0.6131], ["B", 0.6009, 0.5256, 0.8608], ["B", 0.9292, 0.5516, 0.6892], ["O", 0.1979, 0.3771, 0.9645], ["B", 0.2834, 0.5135, 0.6117], ["B", 0.2888, 0.3478, 0.6427], ["O", 0.2273, 0.8137, 0.8259], ["O", 0.6756, 0.829, 0.9639], ["O", 0.7497, 0.8235, 0.7675], ["O", 0.7198, 0.1392, 0.9244], ["O", 0.6829, 0.7083, 0.6953], ["O", 0.3208, 0.4821, 0.6353], ["O", 0.6137, 0.6663, 0.7994], ["O", 0.5236, 0.9448, 0.8823], ["B", 0.3257, 0.9747, 0.7685], ["O", 0.6348, 0.3353, 0.7304], ["O", 0.9568, 0.5273, 0.7146], ["O", 0.3137, 0.7402, 0.888], ["O", 0.0841, 0.5695, 0.884], ["O", 0.2913, 0.1675, 0.5996], ["O", 0.9746, 0.7499, 0.7616], ["O", 0.7973, 0.5069, 0.6799], ["B", 0.603, 0.0156, 0.6153], ["B", 0.6831, 0.2376, 0.9231], ["B", 0.5405, 0.0579, 0.7435], ["B", 0.4746, 0.4679, 0.9035], ["O", 0.9208, 0.7872, 0.8086], ["O", 0.5787, 0.2559, 0.8031], ["O", 0.3682, 0.99, 0.6885], ["O", 0.6827, 0.5213, 0.64], ["B", 0.967, 0.4919, 0.7404], ["O", 0.1255, 0.8597, 0.6841], ["O", 0.4929, 0.9198, 0.8344], ["B", 0.2521, 0.9231, 0.8423], ["B", 0.4947, 0.1093, 0.6841], ["O", 0.1493, 0.8482, 0.9635], ["O", 0.0987, 0.2918, 0.8793], ["B", 0.0793, 0.9037, 0.9506], ["O", 0.2491, 0.6061, 0.7908], ["O", 0.6546, 0.0373, 0.5892], ["O", 0.5488, 0.4938, 0.5998], ["O", 0.2258, 0.5417, 0.9169], ["B", 0.4366, 0.8249, 0.9512], ["O", 0.1788, 0.2319, 0.6319], ["O", 0.7871, 0.3789, 0.9258], ["O", 0.3755, 0.3417, 0.6613], ["B", 0.1687, 0.1506, 0.6101], ["O", 0.5463, 0.2067, 0.9266], ["O", 0.3668, 0.6882, 0.9626], ["B", 0.5862, 0.9795, 0.703], ["B", 0.6385, 0.7848, 0.7839], ["O", 0.7828, 0.6383, 0.9647], ["O", 0.3673, 0.656, 0.6021], ["O", 0.0679, 0.8822, 0.9228], ["O", 0.9089, 0.3276, 0.8844], ["B", 0.1447, 0.0694, 0.8501], ["O", 0.4968, 0.5327, 0.9639], ["O", 0.7601, 0.3567, 0.6437], ["B", 0.1206, 0.1965, 0.8677], ["O", 0.6722, 0.1633, 0.7491], ["O", 0.8003, 0.6117, 0.5988], ["O", 0.0152, 0.7518, 0.6202], ["O", 0.738, 0.6227, 0.8634], ["O", 0.0489, 0.6232, 0.7947], ["O", 0.4074, 0.1961, 0.9645], ["O", 0.958, 0.2027, 0.9182], ["B", 0.5579, 0.5891, 0.7031], ["O", 0.0378, 0.6221, 0.6714], ["O", 0.8512, 0.3927, 0.7537], ["Nb", 0.7982, 0.6795, 0.7752], ["B", 0.207, 0.6154, 0.8967], ["B", 0.5253, 0.6121, 0.8217], ["B", 0.1298, 0.5875, 0.7792], ["B", 0.9853, 0.2714, 0.8944], ["O", 0.5378, 0.4641, 0.7114], ["O", 0.6098, 0.1012, 0.6903], ["O", 0.8642, 0.1664, 0.9622], ["O", 0.2215, 0.2139, 0.8485], ["O", 0.0377, 0.0638, 0.5998], ["O", 0.3552, 0.9833, 0.8604], ["O", 0.8231, 0.7848, 0.9175], ["B", 0.1603, 0.801, 0.6213], ["B", 0.5057, 0.7707, 0.6094], ["O", 0.426, 0.0658, 0.7518], ["O", 0.0937, 0.547, 0.7531], ["O", 0.7476, 0.5147, 0.7985], ["O", 0.6689, 0.3043, 0.599], ["O", 0.5296, 0.9497, 0.7282], ["B", 0.1249, 0.7598, 0.6678], ["B", 0.8481, 0.1689, 0.9356], ["O", 0.6967, 0.5599, 0.7469], ["O", 0.044, 0.0495, 0.8692], ["O", 0.8528, 0.4968, 0.8711], ["O", 0.1594, 0.9709, 0.8368], ["B", 0.66, 0.382, 0.801], ["B", 0.687, 0.2642, 0.6235], ["B", 0.6263, 0.4531, 0.7291], ["O", 0.4689, 0.9416, 0.9648], ["O", 0.333, 0.8629, 0.7783], ["B", 0.5924, 0.7623, 0.6954], ["O", 0.2372, 0.846, 0.5987], ["O", 0.9229, 0.472, 0.9653], ["O", 0.2113, 0.9823, 0.7775], ["B", 0.7198, 0.3008, 0.7445], ["O", 0.4363, 0.6582, 0.8262], ["O", 0.4734, 0.829, 0.9247], ["B", 0.85, 0.6187, 0.8738], ["B", 0.7455, 0.4619, 0.6545], ["Nb", 0.3908, 0.7821, 0.8066], ["O", 0.6166, 0.7723, 0.5985], ["Nb", 0.3281, 0.4943, 0.9412], ["B", 0.4611, 0.9504, 0.8587], ["O", 0.3548, 0.3747, 0.9168], ["B", 0.5271, 0.241, 0.9518], ["Nb", 0.6848, 0.6966, 0.9437], ["O", 0.4657, 0.6412, 0.702], ["O", 0.2463, 0.1088, 0.6779], ["B", 0.4379, 0.8395, 0.8992], ["O", 0.4963, 0.2265, 0.6745], ["O", 0.6312, 0.1251, 0.6311], ["O", 0.179, 0.4273, 0.5954], ["O", 0.5113, 0.8801, 0.6232]]}, "definitions": "The barrier for holes is the channel's valence edge less the insulator's, and that for electrons is the insulator's conduction edge less the channel's. By our own rule, the glass's valence edge passes over one filled level for every 20 anions, which in oxides usually puts it 0.2 to 0.7 eV under the highest, and with nitrogen can put it further. Its conduction edge passes over up to as many empty levels that are spread over fewer than ten atoms.", "run_times": ["r²SCAN and HSE06 on the channel's crystal (4 atoms): 11 s on 16 vCPUs (Intel Xeon).", "melt, quench and vibrations of the glass with PET-MAD, 6 runs (130 atoms): 2,353 to 3,696 s each on 4 vCPUs (AMD EPYC).", "r²SCAN relaxation of the glass in the DFT code, 6 runs (130 atoms): 389 to 1,082 s each on 16 vCPUs (AMD EPYC, Intel Xeon).", "levels of the glass in the DFT code, once with HSE06 and twice with dielectric-dependent PBE0, 6 runs (130 atoms): 243 to 851 s each on 16 vCPUs (AMD EPYC, Intel Xeon).", "melt and quench of the insulator on the channel with PET-MAD, 10 runs (307 atoms): 897 to 2,189 s each on 16 vCPUs (AMD EPYC, Intel Xeon).", "r²SCAN relaxation of the stack in the DFT code, 10 runs (397 atoms): 556 to 1,227 s each on 16 vCPUs (AMD EPYC, Intel Xeon)."]}